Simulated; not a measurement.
{"formula": "La3IrO7", "space_group": "Cmcm", "property": "a calculation that gave no result", "of": {"calculation": "a slab", "settings": {"faces": 3, "most_electrons": 3000, "hybrid_electrons": 1200, "states": true, "thickness": 12, "hybrid": true}, "face": "(0 0 1)"}, "method": {"name": "a slab, for the crystal as relaxed in r²SCAN", "program": "dft"}, "notes": ["The remaining notes are on the crystal's structure and ground state.", "The ground state's band edges weren't searched for again with spin–orbit coupling, so its gap with that may be too wide. The ground state's two gaps alone don't show whether spin–orbit coupling has inverted the bands.", "The magnetic orders were compared without spin–orbit coupling, which is strong on Ir, and can change which is lowest.", "r²SCAN can choose the wrong magnetic order, or give one to a crystal that really has none."], "caution": "The crystal's structure or ground state is in some doubt; see the notes after the results.", "structure": {"cell": {"a": 11.264, "b": 7.446, "c": 7.608}, "sites": [["La", "4a", 0, 0, 0], ["La", "8g", 0.2208, 0.3156, 0.25], ["Ir", "4b", 0, 0.5, 0], ["O", "4c", 0, 0.4112, 0.25], ["O", "8g", 0.1299, 0.031, 0.25], ["O", "16h", 0.1249, 0.3199, 0.542]], "relaxed_in": "r²SCAN", "starting_structure": "a calculated one from the Materials Project"}, "ground_state": {"method": "r²SCAN", "program": "dft", "energy_above_hull_meV_per_atom": 0, "magnetic_order": "antiferromagnetic"}, "notes_on_the_results": {"notes": ["The slab of (0 0 1) gave no values. A run needed more time or memory than it was given.", "The remaining notes are on the crystal's structure and ground state.", "Without a U, the gap in r²SCAN of a compound with moments on an open d shell can be several times too narrow.", "By the formula's charges, its Ir has four 5d electrons, and in an octahedron spin–orbit coupling usually leaves such an ion with no moment (J = 0). So the real crystal may well have no moments on Ir, and no order of them. In our tests K₂OsBr₆ and Ba₂YIrO₆ kept their moments even with the coupling, though both are really non-magnetic (Warzanowski et al., doi:10.1103/PhysRevB.108.125120, 2023; and Hammerath et al., arXiv:1707.06027, 2017)."]}, "run_times": {"this_calculation": ["The learned potential PET-OMat, first guess at the structure, which DFT may not use (44 atoms): 13 s on 4 vCPUs (AMD EPYC).", "The learned potential PET-OMat, screening and relaxations of candidate slabs, 4 runs: from 3.0 min (at most 96 atoms, 1 face) to 12 min (at most 96 atoms, 5 faces) on 16 vCPUs, summing to 27 min.", "r²SCAN single point, 7 runs (spin-polarised): from 4.0 min (44 atoms, 336 k-points) to 1.7 h (264 atoms, 4 k-points, cell with vacuum) on 32 vCPUs, summing to 5.9 h.", "r²SCAN single point, 8 runs (spin-polarised): from 34 s (44 atoms, 44 k-points) to 2.2 h (132 atoms, 15 k-points, cell with vacuum) on 16 vCPUs, summing to 3.2 h.", "r²SCAN relaxation in a fixed cell, with its SCF unconverged (176 atoms, 4 k-points, spin-polarised, cell with vacuum, 4 steps): 2.8 h on 32 vCPUs (AMD EPYC).", "r²SCAN relaxation in a fixed cell, with its SCF unconverged (88 atoms, 8 k-points, spin-polarised, cell with vacuum): 57 min on 16 vCPUs (Intel Xeon).", "r²SCAN relaxation in a fixed cell, out of memory (176 atoms, 4 k-points, spin-polarised, cell with vacuum): 4 s on 32 vCPUs (AMD EPYC).", "r²SCAN relaxation in a fixed cell, 5 runs (spin-polarised, cell with vacuum): from 2.1 h (176 atoms, 4 k-points, 8 steps) to 9.3 h (264 atoms, 9 k-points, 8 steps) on 32 vCPUs, summing to 26 h.", "r²SCAN relaxation in a fixed cell, 3 runs (spin-polarised, cell with vacuum): from 18 min (44 atoms, 12 k-points, 9 steps) to 2.5 h (88 atoms, 30 k-points, 5 steps) on 16 vCPUs, summing to 4.7 h.", "r²SCAN single point with band energies, 2 runs (spin-polarised, cell with vacuum): 49 min (88 atoms, 64 k-points, bands at 20 k-points) and 3.5 h (264 atoms, 4 k-points, bands at 14 k-points) on 32 vCPUs.", "r²SCAN single point with band energies, 2 runs (44 atoms, bands at 1 k-point, spin-polarised): 15 s (12 k-points) and 63 s (36 k-points) on 16 vCPUs.", "r²SCAN single point, out of memory (264 atoms, 16 k-points, spin-polarised, cell with vacuum): 82 s on 32 vCPUs (Intel Xeon).", "r²SCAN relaxation in a fixed cell, unfinished (88 atoms, 8 k-points, spin-polarised, cell with vacuum): 6.3 h on 32 vCPUs (AMD EPYC).", "HSE06 single point with band energies (44 atoms, 12 k-points, bands at 2 k-points, spin-polarised): 17 min on 32 vCPUs (Intel Xeon).", "HSE06 single point (44 atoms, 9 k-points, spin-polarised, cell with vacuum): 86 min on 16 vCPUs (AMD EPYC).", "Together these used 1639 vCPU-hours."]}}